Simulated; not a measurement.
{"series": "A molecule breaks one of a surface atom's bonds (the proton's relay: none; the surface: β-Si₃N₄(0001) with 6.0 Si–H and 6.0 NH per nm²; the site: 1; the bond: to *NH (a back bond); the atom's end groups: H; the atom's bonds to the solid: 3)", "what_changes": "the etchant", "about": "These values are gathered from the members' own records, and the series may have further members that aren't given here. A pair of members is compared in the methods that have both. The methods disagree on it if two put it in opposite orders, each by more than any stated margin, and it's otherwise too close to tell if one is within that margin. Signs are counted likewise. A percentage is null where the mean size is within the margin. Agreement between methods doesn't show that they're right.", "quantities": [{"quantity": "the barrier from the lowest earlier minimum on the surface to the saddle, in eV", "methods_and_checks": ["Plane-wave PAW DFT on slabs in VASP 6.6.1, with no zero-point terms. A learned potential proposed the structures, r²SCAN+rVV10 converged them, and any other method is a single point on those. Where 17 saddles from the same search were set against experiments, mostly for small molecules on silicon and metals, r²SCAN+rVV10's energy from the gas was off by 0.38 eV on average (70% of their mean size), and too low in 16. Against seven measured activation energies of eliminations from silanes, halodisilanes and germanes in the gas, r²SCAN+rVV10 with zero-point terms was off by 0.18 eV on average (8%), and missed our mark on the changes between like reactions (0.28 eV off, or about 100% of their mean size). On those molecules ωB97M-V (7%) and CCSD(T) (5%) met our marks. The highest step of one atom's removal didn't predict the measured activation energies of eight whole etches of Si and SiO₂, and missed our mark. Three of those, all by halogens or their atoms, had a stage for which no path to a stable product was found, and the other five were off by 0.8 eV on average (about 80%). These checks, and any counts of repeated searches, are from calculations in our DFT code, another code. The quickest 26 of 28 steps that were searched afresh in both codes had the same sort of outcome, though in one a search found only a part of the path. Their r²SCAN+rVV10 barriers and other energies differed by a mean 0.018 eV (under 2%), and by at most 0.05 eV but for two reaction energies (0.13 and 0.28 eV), whose searches probably found different products. The other 2 weren't compared. RPBE has no dispersion term, so can put a state that dispersion binds, as it does a large adsorbed molecule, far too high. The methods' agreement is therefore also counted without it. A value “on a cluster” is a hybrid's on the slab, corrected to the named method on a cluster that is cut from it, and so isn't independent of that hybrid's."], "members": [{"member": "HCl", "note": "No stable product was found. The bond may stay as a dative one, so this is an addition across it. In its adsorbed complex a proton is shared or has passed to a base."}, {"member": "HF", "note": "Its own record lists a doubt. The bond may stay as a dative one, so this is an addition across it.", "r²SCAN+rVV10": 1.1, "CCSD(T) on a cluster": 1.27, "HSE06-D3(BJ)": 1.15, "rev-vdW-DF2": 1.02, "RPBE": 1.16, "ωB97M-V on a cluster": 1.16}, {"member": "H₂O", "note": "Its own record lists a doubt. The bond may stay as a dative one, so this is an addition across it.", "r²SCAN+rVV10": 1.55, "CCSD(T) on a cluster": 1.73, "HSE06-D3(BJ)": 1.59, "rev-vdW-DF2": 1.48, "RPBE": 1.64, "ωB97M-V on a cluster": 1.67}], "agreement": {"margin": 0.03, "all methods but CCSD(T) on a cluster and RPBE and ωB97M-V on a cluster": {"on_each_member's_sign": {"agree": 2, "disagree": 0}, "on_each_pair's_order": {"agree": 1, "disagree": 0}}, "all methods": {"on_each_member's_sign": {"agree": 2, "disagree": 0}, "on_each_pair's_order": {"agree": 1, "disagree": 0}}, "HSE06-D3(BJ) against r²SCAN+rVV10": {"on_each_member's_sign": {"agree": 2, "disagree": 0}, "on_each_pair's_order": {"agree": 1, "disagree": 0}, "mean_difference": 0.045, "mean_absolute_difference_as_percent_of_the_mean_size": 3.4, "mean_absolute_difference_in_changes_between_members_as_percent_of_their_mean_size": 2.2}, "rev-vdW-DF2 against r²SCAN+rVV10": {"on_each_member's_sign": {"agree": 2, "disagree": 0}, "on_each_pair's_order": {"agree": 1, "disagree": 0}, "mean_difference": -0.075, "mean_absolute_difference_as_percent_of_the_mean_size": 5.7, "mean_absolute_difference_in_changes_between_members_as_percent_of_their_mean_size": 2.2}, "CCSD(T) on a cluster against r²SCAN+rVV10": {"on_each_member's_sign": {"agree": 2, "disagree": 0}, "on_each_pair's_order": {"agree": 1, "disagree": 0}, "mean_difference": 0.175, "mean_absolute_difference_as_percent_of_the_mean_size": 13.2, "mean_absolute_difference_in_changes_between_members_as_percent_of_their_mean_size": 2.2}, "RPBE against r²SCAN+rVV10": {"on_each_member's_sign": {"agree": 2, "disagree": 0}, "on_each_pair's_order": {"agree": 1, "disagree": 0}, "mean_difference": 0.075, "mean_absolute_difference_as_percent_of_the_mean_size": 5.7, "mean_absolute_difference_in_changes_between_members_as_percent_of_their_mean_size": 6.7}, "ωB97M-V on a cluster against r²SCAN+rVV10": {"on_each_member's_sign": {"agree": 2, "disagree": 0}, "on_each_pair's_order": {"agree": 1, "disagree": 0}, "mean_difference": 0.09, "mean_absolute_difference_as_percent_of_the_mean_size": 6.8, "mean_absolute_difference_in_changes_between_members_as_percent_of_their_mean_size": 13.3}}}, {"quantity": "the largest rise on the whole way from the reactants to the products, any desorption included, in eV", "methods_and_checks": ["Plane-wave PAW DFT on slabs in VASP 6.6.1, with no zero-point terms. A learned potential proposed the structures, r²SCAN+rVV10 converged them, and any other method is a single point on those. Where 17 saddles from the same search were set against experiments, mostly for small molecules on silicon and metals, r²SCAN+rVV10's energy from the gas was off by 0.38 eV on average (70% of their mean size), and too low in 16. Against seven measured activation energies of eliminations from silanes, halodisilanes and germanes in the gas, r²SCAN+rVV10 with zero-point terms was off by 0.18 eV on average (8%), and missed our mark on the changes between like reactions (0.28 eV off, or about 100% of their mean size). On those molecules ωB97M-V (7%) and CCSD(T) (5%) met our marks. The highest step of one atom's removal didn't predict the measured activation energies of eight whole etches of Si and SiO₂, and missed our mark. Three of those, all by halogens or their atoms, had a stage for which no path to a stable product was found, and the other five were off by 0.8 eV on average (about 80%). These checks, and any counts of repeated searches, are from calculations in our DFT code, another code. The quickest 26 of 28 steps that were searched afresh in both codes had the same sort of outcome, though in one a search found only a part of the path. Their r²SCAN+rVV10 barriers and other energies differed by a mean 0.018 eV (under 2%), and by at most 0.05 eV but for two reaction energies (0.13 and 0.28 eV), whose searches probably found different products. The other 2 weren't compared. RPBE has no dispersion term, so can put a state that dispersion binds, as it does a large adsorbed molecule, far too high. The methods' agreement is therefore also counted without it. A value “on a cluster” is a hybrid's on the slab, corrected to the named method on a cluster that is cut from it, and so isn't independent of that hybrid's."], "members": [{"member": "HCl", "note": "No stable product was found. The bond may stay as a dative one, so this is an addition across it. In its adsorbed complex a proton is shared or has passed to a base."}, {"member": "HF", "note": "Its own record lists a doubt. The bond may stay as a dative one, so this is an addition across it.", "r²SCAN+rVV10": 1.1, "CCSD(T) on a cluster": 1.27, "HSE06-D3(BJ)": 1.15, "rev-vdW-DF2": 1.02, "RPBE": 1.16, "ωB97M-V on a cluster": 1.16}, {"member": "H₂O", "note": "Its own record lists a doubt. The bond may stay as a dative one, so this is an addition across it.", "r²SCAN+rVV10": 1.55, "CCSD(T) on a cluster": 1.73, "HSE06-D3(BJ)": 1.59, "rev-vdW-DF2": 1.48, "RPBE": 1.68, "ωB97M-V on a cluster": 1.67}], "agreement": {"margin": 0.03, "all methods but CCSD(T) on a cluster and RPBE and ωB97M-V on a cluster": {"on_each_member's_sign": {"agree": 2, "disagree": 0}, "on_each_pair's_order": {"agree": 1, "disagree": 0}}, "all methods": {"on_each_member's_sign": {"agree": 2, "disagree": 0}, "on_each_pair's_order": {"agree": 1, "disagree": 0}}, "HSE06-D3(BJ) against r²SCAN+rVV10": {"on_each_member's_sign": {"agree": 2, "disagree": 0}, "on_each_pair's_order": {"agree": 1, "disagree": 0}, "mean_difference": 0.045, "mean_absolute_difference_as_percent_of_the_mean_size": 3.4, "mean_absolute_difference_in_changes_between_members_as_percent_of_their_mean_size": 2.2}, "rev-vdW-DF2 against r²SCAN+rVV10": {"on_each_member's_sign": {"agree": 2, "disagree": 0}, "on_each_pair's_order": {"agree": 1, "disagree": 0}, "mean_difference": -0.075, "mean_absolute_difference_as_percent_of_the_mean_size": 5.7, "mean_absolute_difference_in_changes_between_members_as_percent_of_their_mean_size": 2.2}, "CCSD(T) on a cluster against r²SCAN+rVV10": {"on_each_member's_sign": {"agree": 2, "disagree": 0}, "on_each_pair's_order": {"agree": 1, "disagree": 0}, "mean_difference": 0.175, "mean_absolute_difference_as_percent_of_the_mean_size": 13.2, "mean_absolute_difference_in_changes_between_members_as_percent_of_their_mean_size": 2.2}, "RPBE against r²SCAN+rVV10": {"on_each_member's_sign": {"agree": 2, "disagree": 0}, "on_each_pair's_order": {"agree": 1, "disagree": 0}, "mean_difference": 0.095, "mean_absolute_difference_as_percent_of_the_mean_size": 7.2, "mean_absolute_difference_in_changes_between_members_as_percent_of_their_mean_size": 15.6}, "ωB97M-V on a cluster against r²SCAN+rVV10": {"on_each_member's_sign": {"agree": 2, "disagree": 0}, "on_each_pair's_order": {"agree": 1, "disagree": 0}, "mean_difference": 0.09, "mean_absolute_difference_as_percent_of_the_mean_size": 6.8, "mean_absolute_difference_in_changes_between_members_as_percent_of_their_mean_size": 13.3}}}, {"quantity": "the saddle's energy from the gas, in eV", "methods_and_checks": ["Plane-wave PAW DFT on slabs in VASP 6.6.1, with no zero-point terms. A learned potential proposed the structures, r²SCAN+rVV10 converged them, and any other method is a single point on those. Where 17 saddles from the same search were set against experiments, mostly for small molecules on silicon and metals, r²SCAN+rVV10's energy from the gas was off by 0.38 eV on average (70% of their mean size), and too low in 16. Against seven measured activation energies of eliminations from silanes, halodisilanes and germanes in the gas, r²SCAN+rVV10 with zero-point terms was off by 0.18 eV on average (8%), and missed our mark on the changes between like reactions (0.28 eV off, or about 100% of their mean size). On those molecules ωB97M-V (7%) and CCSD(T) (5%) met our marks. The highest step of one atom's removal didn't predict the measured activation energies of eight whole etches of Si and SiO₂, and missed our mark. Three of those, all by halogens or their atoms, had a stage for which no path to a stable product was found, and the other five were off by 0.8 eV on average (about 80%). These checks, and any counts of repeated searches, are from calculations in our DFT code, another code. The quickest 26 of 28 steps that were searched afresh in both codes had the same sort of outcome, though in one a search found only a part of the path. Their r²SCAN+rVV10 barriers and other energies differed by a mean 0.018 eV (under 2%), and by at most 0.05 eV but for two reaction energies (0.13 and 0.28 eV), whose searches probably found different products. The other 2 weren't compared. RPBE has no dispersion term, so can put a state that dispersion binds, as it does a large adsorbed molecule, far too high. The methods' agreement is therefore also counted without it. A value “on a cluster” is a hybrid's on the slab, corrected to the named method on a cluster that is cut from it, and so isn't independent of that hybrid's."], "members": [{"member": "HCl", "note": "No stable product was found. The bond may stay as a dative one, so this is an addition across it. In its adsorbed complex a proton is shared or has passed to a base."}, {"member": "HF", "note": "Its own record lists a doubt. The bond may stay as a dative one, so this is an addition across it.", "r²SCAN+rVV10": 0.57, "CCSD(T) on a cluster": 0.83, "HSE06-D3(BJ)": 0.69, "rev-vdW-DF2": 0.55, "RPBE": 1.03, "ωB97M-V on a cluster": 0.7}, {"member": "H₂O", "note": "Its own record lists a doubt. The bond may stay as a dative one, so this is an addition across it.", "r²SCAN+rVV10": 1.13, "CCSD(T) on a cluster": 1.36, "HSE06-D3(BJ)": 1.21, "rev-vdW-DF2": 1.11, "RPBE": 1.68, "ωB97M-V on a cluster": 1.3}], "agreement": {"margin": 0.03, "all methods but CCSD(T) on a cluster and RPBE and ωB97M-V on a cluster": {"on_each_member's_sign": {"agree": 2, "disagree": 0}, "on_each_pair's_order": {"agree": 1, "disagree": 0}}, "all methods": {"on_each_member's_sign": {"agree": 2, "disagree": 0}, "on_each_pair's_order": {"agree": 1, "disagree": 0}}, "HSE06-D3(BJ) against r²SCAN+rVV10": {"on_each_member's_sign": {"agree": 2, "disagree": 0}, "on_each_pair's_order": {"agree": 1, "disagree": 0}, "mean_difference": 0.1, "mean_absolute_difference_as_percent_of_the_mean_size": 11.8, "mean_absolute_difference_in_changes_between_members_as_percent_of_their_mean_size": 7.1}, "rev-vdW-DF2 against r²SCAN+rVV10": {"on_each_member's_sign": {"agree": 2, "disagree": 0}, "on_each_pair's_order": {"agree": 1, "disagree": 0}, "mean_difference": -0.02, "mean_absolute_difference_as_percent_of_the_mean_size": 2.4, "mean_absolute_difference_in_changes_between_members_as_percent_of_their_mean_size": 0.0}, "CCSD(T) on a cluster against r²SCAN+rVV10": {"on_each_member's_sign": {"agree": 2, "disagree": 0}, "on_each_pair's_order": {"agree": 1, "disagree": 0}, "mean_difference": 0.245, "mean_absolute_difference_as_percent_of_the_mean_size": 28.8, "mean_absolute_difference_in_changes_between_members_as_percent_of_their_mean_size": 5.4}, "RPBE against r²SCAN+rVV10": {"on_each_member's_sign": {"agree": 2, "disagree": 0}, "on_each_pair's_order": {"agree": 1, "disagree": 0}, "mean_difference": 0.505, "mean_absolute_difference_as_percent_of_the_mean_size": 59.4, "mean_absolute_difference_in_changes_between_members_as_percent_of_their_mean_size": 16.1}, "ωB97M-V on a cluster against r²SCAN+rVV10": {"on_each_member's_sign": {"agree": 2, "disagree": 0}, "on_each_pair's_order": {"agree": 1, "disagree": 0}, "mean_difference": 0.15, "mean_absolute_difference_as_percent_of_the_mean_size": 17.6, "mean_absolute_difference_in_changes_between_members_as_percent_of_their_mean_size": 7.1}}}, {"quantity": "the adsorption energy, in eV"}, {"quantity": "the reaction energy, in eV", "methods_and_checks": ["Plane-wave PAW DFT on slabs in VASP 6.6.1, with no zero-point terms. A learned potential proposed the structures, r²SCAN+rVV10 converged them, and any other method is a single point on those. Where 17 saddles from the same search were set against experiments, mostly for small molecules on silicon and metals, r²SCAN+rVV10's energy from the gas was off by 0.38 eV on average (70% of their mean size), and too low in 16. Against seven measured activation energies of eliminations from silanes, halodisilanes and germanes in the gas, r²SCAN+rVV10 with zero-point terms was off by 0.18 eV on average (8%), and missed our mark on the changes between like reactions (0.28 eV off, or about 100% of their mean size). On those molecules ωB97M-V (7%) and CCSD(T) (5%) met our marks. The highest step of one atom's removal didn't predict the measured activation energies of eight whole etches of Si and SiO₂, and missed our mark. Three of those, all by halogens or their atoms, had a stage for which no path to a stable product was found, and the other five were off by 0.8 eV on average (about 80%). These checks, and any counts of repeated searches, are from calculations in our DFT code, another code. The quickest 26 of 28 steps that were searched afresh in both codes had the same sort of outcome, though in one a search found only a part of the path. Their r²SCAN+rVV10 barriers and other energies differed by a mean 0.018 eV (under 2%), and by at most 0.05 eV but for two reaction energies (0.13 and 0.28 eV), whose searches probably found different products. The other 2 weren't compared. RPBE has no dispersion term, so can put a state that dispersion binds, as it does a large adsorbed molecule, far too high. The methods' agreement is therefore also counted without it. A value “on a cluster” is a hybrid's on the slab, corrected to the named method on a cluster that is cut from it, and so isn't independent of that hybrid's."], "members": [{"member": "HF", "note": "Its own record lists a doubt. The bond may stay as a dative one, so this is an addition across it.", "r²SCAN+rVV10": -0.01, "CCSD(T) on a cluster": 0.11, "HSE06-D3(BJ)": 0.08, "rev-vdW-DF2": 0.04, "RPBE": 0.42, "ωB97M-V on a cluster": 0.05}, {"member": "H₂O", "note": "Its own record lists a doubt. The bond may stay as a dative one, so this is an addition across it.", "r²SCAN+rVV10": 0.52, "CCSD(T) on a cluster": 0.6, "HSE06-D3(BJ)": 0.57, "rev-vdW-DF2": 0.54, "RPBE": 1.02, "ωB97M-V on a cluster": 0.56}], "agreement": {"margin": 0.03, "all methods but CCSD(T) on a cluster and RPBE and ωB97M-V on a cluster": {"on_each_member's_sign": {"agree": 1, "disagree": 0, "too_close_to_tell": 1}, "on_each_pair's_order": {"agree": 1, "disagree": 0}}, "all methods": {"on_each_member's_sign": {"agree": 1, "disagree": 0, "too_close_to_tell": 1}, "on_each_pair's_order": {"agree": 1, "disagree": 0}}, "HSE06-D3(BJ) against r²SCAN+rVV10": {"on_each_member's_sign": {"agree": 1, "disagree": 0, "too_close_to_tell": 1}, "on_each_pair's_order": {"agree": 1, "disagree": 0}, "mean_difference": 0.07, "mean_absolute_difference_as_percent_of_the_mean_size": 26.4, "mean_absolute_difference_in_changes_between_members_as_percent_of_their_mean_size": 7.5}, "rev-vdW-DF2 against r²SCAN+rVV10": {"on_each_member's_sign": {"agree": 1, "disagree": 0, "too_close_to_tell": 1}, "on_each_pair's_order": {"agree": 1, "disagree": 0}, "mean_difference": 0.035, "mean_absolute_difference_as_percent_of_the_mean_size": 13.2, "mean_absolute_difference_in_changes_between_members_as_percent_of_their_mean_size": 5.7}, "CCSD(T) on a cluster against r²SCAN+rVV10": {"on_each_member's_sign": {"agree": 1, "disagree": 0, "too_close_to_tell": 1}, "on_each_pair's_order": {"agree": 1, "disagree": 0}, "mean_difference": 0.1, "mean_absolute_difference_as_percent_of_the_mean_size": 37.7, "mean_absolute_difference_in_changes_between_members_as_percent_of_their_mean_size": 7.5}, "RPBE against r²SCAN+rVV10": {"on_each_member's_sign": {"agree": 1, "disagree": 0, "too_close_to_tell": 1}, "on_each_pair's_order": {"agree": 1, "disagree": 0}, "mean_difference": 0.465, "mean_absolute_difference_as_percent_of_the_mean_size": 175.5, "mean_absolute_difference_in_changes_between_members_as_percent_of_their_mean_size": 13.2}, "ωB97M-V on a cluster against r²SCAN+rVV10": {"on_each_member's_sign": {"agree": 1, "disagree": 0, "too_close_to_tell": 1}, "on_each_pair's_order": {"agree": 1, "disagree": 0}, "mean_difference": 0.05, "mean_absolute_difference_as_percent_of_the_mean_size": 18.9, "mean_absolute_difference_in_changes_between_members_as_percent_of_their_mean_size": 3.8}}}]}